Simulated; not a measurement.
{"formula": "CsTa3O6(SeO3)2", "space_group": "P-3m1", "property": "relaxed structure and ground state", "method": {"name": "vdW-DF-cx", "program": "VASP 6.6.1", "in_general": "The crystal is relaxed with density functional theory in VASP, a plane-wave PAW code, using vdW-DF-cx, a nonlocal van der Waals functional, with spin. DFT starts from a learned potential's guess (PET-MAD or PET-OMat) where that lies near the starting structure, and from the starting structure too where the guess goes far. A few collinear magnetic orders are tried wherever a moment survives, and the relaxation keeps the starting symmetry unless such an order lowers it. All this is at 0 K, for perfectly ordered crystals, without zero-point energy, spin–orbit coupling or a Hubbard U. VASP gives the energies, forces and stresses, and our own optimiser moves the atoms and the cell, with the stress corrected for the finite cutoff."}, "structure": {"cell": {"a": 5.563, "c": 10.502}, "sites": [["Cs", "1a", 0, 0, 0], ["Ta", "1b", 0, 0, 0.5], ["Ta", "2d", "1/3", "2/3", 0.2971], ["Se", "2d", "1/3", "2/3", 0.7523], ["O", "6i", 0.1658, 0.8342, 0.39], ["O", "6i", 0.4934, 0.5066, 0.8291]], "relaxed_in": "vdW-DF-cx", "starting_structure": "a measured one from the Crystallography Open Database", "before_relaxation": {"space_group": "P-3m1", "cell": {"a": 5.515, "c": 10.571}, "sites": [["Cs", "1a", 0, 0, 0], ["Ta", "1b", 0, 0, 0.5], ["Ta", "2d", "1/3", "2/3", 0.3004], ["Se", "2d", "1/3", "2/3", 0.7527], ["O", "6i", 0.166, 0.834, 0.3913], ["O", "6i", 0.4934, 0.5066, 0.8253]]}}, "values": {"volume_Å3_per_atom": 15.64, "density_g_per_cm3": 6.05, "formation_energy_eV_per_atom": -2.208, "band_gap_eV": 2.62, "least_direct_gap_eV": 2.62, "magnetic_order": "none"}, "measured": ["Measured at an unlisted temperature: a = 5.515 Å and c = 10.571 Å (Cao et al., Inorganic Chemistry, 2015; COD 4343180). The relaxed volume is 1.1% larger. In the measured cell, the relaxed fractional coordinates put every atom within 0.04 Å of its measured place."], "notes_on_the_results": {"notes": ["Relaxed CsTa₃O₆(SeO₃)₂: space group P-3m1, 18 atoms in the primitive cell, 15.64 Å³ per atom, 6.05 g/cm³", "Neighbours: Cs has 12 O at 3.31 Å. Ta1 has 6 O at 1.97 Å [TaO₆ octahedron]. Ta2 has 6 O (3 at 1.89 and 3 at 2.13 Å) [TaO₆ octahedron, uneven bonds, angles 85 to 96°]. Se has 3 O at 1.74 Å [SeO₃ trigonal pyramid]. O1 has 2 Ta at 1.89 and 1.97 Å (175° apart). O2 has 1 Se at 1.74 Å, 1 Ta at 2.13 Å (Se–O–Ta 114°) and 2 Cs at 3.31 Å. The shortest Ta–Ta distance is 3.85 Å.", "Formation energy: −2.208 eV per atom, from bcc Cs (space group Im-3m), bcc Ta (space group Im-3m), trigonal Se (space group P3_121) and O₂ molecules.", "Magnetism: no moments survive from a start with parallel spins.", "Band gap (vdW-DF-cx): 2.62 eV, direct, at Γ."]}, "run_times": {"this_calculation": ["VASP, vdW-DF-cx single point, 2 runs (18 atoms): 53 s (36 k-points, spin-polarised, light settings) and 76 s (81 k-points) on 32 vCPUs.", "The learned potential PET-OMat, finite-difference Hessian to precondition DFT's relaxation (18 atoms): 8 s on 4 vCPUs (Intel Xeon).", "VASP, vdW-DF-cx relaxation (18 atoms, 36 k-points, 4 steps): 3.1 min on 32 vCPUs (Intel Xeon).", "VASP, vdW-DF-cx single point with band energies (18 atoms, 48 k-points, bands at 54 k-points): 2.1 min on 32 vCPUs (Intel Xeon).", "Together these used 4.0 vCPU-hours."]}}